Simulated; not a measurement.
{"formula": "Na2NpO2Br4", "space_group": "C2/m", "property": "effective masses", "method": {"name": "r²SCAN+rVV10 without spin–orbit coupling or phonons, as the bare bands' conductivity masses, averaged over each edge's carriers at 300 K", "program": "The DFT code and BoltzTraP2 26.3.1"}, "notes": ["A carrier's mass is the harmonic mean over directions.", "The distance to the next band is the least at one k-point, among the states within 0.1 eV of the edge.", "The masses are averaged over magnetic domains.", "The moments are held in their order, which a real crystal may have lost at 300 K. Another order, even of nearly the same energy, can halve or double a heavy mass.", "Values are capped at 50 mₑ. A heavier mass is only rough, and the interpolation's noise can make it far too light.", "In reality an actinide's 5f bands are much changed by spin–orbit coupling and by correlation, which are left out, so the figures for any edge that is made of them are only a rough guide.", "The remaining notes are on the crystal's structure and ground state.", "A partly filled 5f shell has several states in r²SCAN, and a calculation can end in one that is up to 0.1 eV per atom above the lowest, with another gap and another ranking of the magnetic orders.", "The ground state's moments on neptunium are the spins alone, without the orbital moments that spin–orbit coupling brings. The real moments on neptunium, and their order, may be quite different, or they may vanish.", "r²SCAN puts the filled 5f levels of neptunium too high and the empty ones too low, so the real gap may be much wider than r²SCAN's, as it was by 1.5 to 2 eV in our tests of three dioxides.", "With spin–orbit coupling a gap in r²SCAN+rVV10 is usually too narrow, so it needn't be nearer the real one than the gap without.", "r²SCAN+rVV10 can choose the wrong magnetic order, or give one to a crystal that really has none."], "caution": "Some of these results are doubtful; see the notes after them.", "values": {"electron_mass_mₑ": 39, "electron_masses_by_direction_mₑ": {"at 18° from [101]": 17, "along b": "over 50", "at 27° from [10−1]": "over 50"}, "electron_density_of_states_mass_mₑ": 26, "effective_density_of_conduction_states_at_300_K_per_cm3": 3.3e+21, "distance_to_the_next_conduction_band_of_its_spin_eV": 0.0, "hole_mass_mₑ": "over 50", "hole_masses_by_direction_mₑ": {"along c": "over 50", "normal to the bc plane": "over 50", "along b": "over 50"}, "hole_density_of_states_mass_mₑ": 28, "effective_density_of_valence_states_at_300_K_per_cm3": 3.8e+21, "distance_to_the_next_valence_band_of_its_spin_eV": 0.29}, "structure": {"cell": {"a": 12.05, "b": 7.657, "c": 4.968, "beta": 92.3}, "sites": [["Na", "4i", 0.3229, 0, 0.2492], ["Np", "2a", 0, 0, 0], ["O", "4i", 0.0935, 0, 0.7413], ["Br", "8j", 0.1308, 0.268, 0.2401]], "relaxed_in": "r²SCAN+rVV10", "starting_structure": "a calculated one from the Alexandria database"}, "ground_state": {"method": "r²SCAN+rVV10", "program": "dft", "energy_above_hull_meV_per_atom": 83, "magnetic_order": "antiferromagnetic"}, "notes_on_the_results": {"notes": ["Electrons: 16.7 mₑ at 18° from [101], 64 along b and 1100 at 27° from [10−1], with a harmonic mean of 39.2. Their density-of-states mass, with all bands and valleys, is 25.7 mₑ. At the edge's own wavevector, the next band of its spin lies 0.03 eV higher. Among the states within 0.1 eV of the edge, that vertical distance falls to zero.", "Holes: 800 mₑ along c, 9600 normal to the bc plane and 18000 along b, with a harmonic mean of 2100. Their density-of-states mass, with all bands and valleys, is 28.2 mₑ. At the edge's own wavevector, the next band of its spin lies 0.65 eV lower. Among the states within 0.1 eV of the edge, that vertical distance falls to about 0.29 eV.", "The gap of these bands, 1.25 eV, is well under HSE06's, 2.64, so their edges may be other states than the real ones, or have other shapes.", "The magnetic cell is twice as large as the crystal's primitive cell. That folds the bands, so the next band can be the same one, brought from another wavevector.", "The interpolation failed our checks on a uniform k-mesh of 126 points, so these masses are from one of 320, with any finer points near the band edges."], "on_the_method": {"known_error": "We have no test on magnets or on bands as narrow as its electrons' and holes', whose masses depend strongly on the functional, and whose real carriers often hop as small polarons."}}, "run_times": {"this_property": ["r²SCAN+rVV10 single point with band energies, 12 runs (18 atoms, 96 k-points, spin-polarised): from 48 s (bands at 94 k-points) to 3.8 min (bands at 400 k-points) on 16 vCPUs, summing to 25 min.", "BoltzTraP2, band interpolation and Boltzmann transport, 2 runs (18 atoms, 14 bands): 4 s (266 irreducible k-points) and 16 s (1,018 irreducible k-points) on 4 vCPUs (AMD EPYC).", "Together these used 6.7 vCPU-hours."]}}